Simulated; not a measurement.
{"formula": "NiPd6Cu", "space_group": "C2/m", "property": "Bader charges", "method": {"name": "r²SCAN, with Bader's analysis of the density", "program": "our DFT code", "known_error": "In our tests on over 100 crystals, our DFT code's and VASP's mean charges of an element differed by 0.01 e in the median, and by about 0.3 e at most, in perchlorates, where our DFT code's match a calculation with all the electrons."}, "notes": ["A Bader charge is not an oxidation state: in a salt it's usually smaller, and in an alloy it also counts how the atoms share the space.", "Our own script averages the atoms' charges, and gives any maximum of the density on a bond between two like atoms of a non-metal or metalloid to those atoms.", "Electrons between the atoms, as in an electride, count as an atom's unless the density has a maximum there.", "The remaining notes are on the crystal's structure and ground state.", "r²SCAN can give a metal moments that are too large, or that the real one lacks, and can choose the wrong order."], "structure": {"cell": {"a": 8.596, "b": 3.848, "c": 7.613, "beta": 115.94}, "sites": [["Ni", "2a", 0, 0, 0], ["Pd", "4i", 0.2451, 0, 0.8744], ["Pd", "4i", 0.2505, 0, 0.3753], ["Pd", "4i", 0.4985, 0, 0.753], ["Cu", "2c", 0, 0, 0.5]], "relaxed_in": "r²SCAN", "starting_structure": "a calculated one from the Alexandria database"}, "values": {"mean_charges_e": {"Ni": 0.42, "Pd": -0.12, "Cu": 0.29}, "mean_basin_volumes_Å3": {"Ni": 11.1, "Pd": 15.1, "Cu": 11.3}}, "ground_state": {"method": "r²SCAN", "program": "our DFT code", "energy_above_hull_meV_per_atom": 23, "magnetic_order": "ferromagnetic"}, "run_times": {"this_property": ["Our DFT code, r²SCAN single point with Bader charges (8 atoms, 864 k-points, spin-polarised): 52 s on 16 vCPUs (Intel Xeon)."]}}